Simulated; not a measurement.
{"what": "The passage of one Sc atom through monolayer 1H-TaS₂ with O in place of one S of the upper face.", "series": ["Metals through monolayer 1H-TaS₂ with O in place of one S of the upper face (the metal changes)", "Sc through openings in monolayer 1H-TaS₂ (the opening changes)", "Sc through sheets with O in place of one chalcogen of the upper face (the sheet changes)"], "method": "Plane-wave PAW DFT in our DFT code, with a smooth cutoff about 540 eV, Gaussian smearing of 0.1 eV, a dipole correction and a search for lower electronic states at each minimum and top. Structures, and every value that names no other method, are from rev-vdW-DF2 on a shifted 2×2 k-mesh, at its own lattice constant. The values of r²SCAN+rVV10, RPBE are single points at those structures, and not their own minima or saddles. RPBE has no dispersion. In our tests r²SCAN+rVV10 made cells of this sheet magnetic with no guest, which is probably false and makes that method's values noisy. Each value under energies includes the change that rev-vdW-DF2 gave on a shifted 4×4 k-mesh. The periodic cell is neutral, with one guest, and the sheet free-standing, with no substrate, metal film or field. Energies are static, with no zero-point or thermal terms, and with collinear spin and no spin–orbit coupling.", "search": "The learned potential PET-MAD-S 1.6 proposed the structures: it dropped the atom on up to ten spots of each face (or of one, where they're alike) and put it at 16 random places in the sheet, all within 2.5 Å of the defect's middle, and relaxed 14 ways through, of which 3 had their minima relaxed in DFT. The minima and tops given here were then relaxed in rev-vdW-DF2, with every atom free and the cell fixed, the tops by a climbing elastic band. The atom was also dropped into the widest channel in rev-vdW-DF2 itself. The path is the lowest over all those hops, which may be joined through copies by symmetry. Hops that looked far lower than the highest weren't climbed. No path was tried on which the atom stays behind in place of one of the sheet's, so a lower route may exist.", "lab_check": "The barriers are unchecked, as we found no measured one for a metal's passage through a known opening. Against related measurements, mostly on supported sheets or bulk crystals, r²SCAN+rVV10 missed two of our marks. Taking a top under the free atom's energy plus 0.3 eV as passable, it gave 4 of 5 reported outcomes (3 of them inferred with DFT's help), but not the only one that was blocked, Au at bilayer silica. For K on graphene it gave a binding 46% (0.46 eV) stronger, and a height just over 7% lower, than those on graphite, against marks of 25% and 7%. It met our marks on 6 bond lengths in graphene's holes (1.2% off on average; 4 are EXAFS fits of N-doped carbon powders) and on adatoms' sites and magnetism (5 of 6 right, but not Co's site).", "known_errors": "The search can miss a lower path or minimum. A second one, with other random starts and twice the effort, moved 5 of 58 random cases' barriers by over 0.1 eV: one down by 0.4 eV (53%), and four up by 8 to 14%. Another learned potential led DFT to a barrier over 0.1 eV lower in 2 of 27 (by 4 to 5%), and to such a deeper minimum in 1 of 28 (by 7% of its binding). Cells about twice as large moved 10 barriers by 0.05 eV on average (1.5% of their mean, but 45% of the smallest), and their binding energies by up to 7%, though the cases that depend most on the k-mesh weren't among them. In 4 cases VASP, on the same structures, differed by up to 0.02 eV in the barrier (at most 8%) and up to 0.13 eV in the binding energy (29% of that one).", "definitions": "A minimum counts if the guest has pulled none of the sheet's atoms from its place and lies within 3.3 Å of the defect's axis, or else only where no other was found. A landing is the lowest such one that an atom dropped from that side relaxed into, which can lie within the sheet, or at which the proposed paths stopped at over 2.1 Å from the middle on that side, if the way from there has the same top. A barrier is the path's top over that landing, so it leaves out the energy to get away again afterwards. The binding energy is the free atom's and the empty sheet's, less that of the deepest minimum that counts, which needn't lie on the path. A height is over the sheet's middle plane, as that lies about the atom. The solid metal is hcp Sc.", "empty_sheet": {"cell": "Ta16O1S31", "unstrained_lattice_constant_A": 3.325, "faces_are_alike": false, "widest_straight_channel_radius_to_the_nuclei_A": 1.86, "cell_moment_muB": {"rev-vdW-DF2": 0.0, "r²SCAN+rVV10": 0.16, "RPBE": 0.0}, "work_function_of_the_upper_face_eV": 6.12, "about": "This is the lowest form that was found from starts near the plain cut. One whose atoms have hopped to other sites could be lower.", "largest_move_as_the_opening_relaxed_A": 0.2}, "free_atom_moment_muB": {"rev-vdW-DF2": 1.0, "r²SCAN+rVV10": 1.0, "RPBE": 1.0}, "energies": {"barrier_from_above_eV": {"rev-vdW-DF2": 4.02, "r²SCAN+rVV10": 4.16, "RPBE": 3.79}, "barrier_from_below_eV": {"rev-vdW-DF2": 3.54, "r²SCAN+rVV10": 3.71, "RPBE": 3.38}, "binding_energy_eV": {"rev-vdW-DF2": 6.93, "r²SCAN+rVV10": 6.89, "RPBE": 6.17}, "top_over_the_free_atom_eV": {"rev-vdW-DF2": -2.91, "r²SCAN+rVV10": -2.73, "RPBE": -2.38}, "deepest_minimum_over_the_solid_metal_eV": {"rev-vdW-DF2": -2.81}, "top_over_the_solid_metal_eV": {"rev-vdW-DF2": 1.21}, "deepest_minimum_over_an_adatom_on_the_perfect_sheet_eV": {"rev-vdW-DF2": -0.53, "r²SCAN+rVV10": -0.63, "RPBE": -0.51}, "top_over_an_adatom_on_the_perfect_sheet_eV": {"rev-vdW-DF2": 3.5, "r²SCAN+rVV10": 3.53, "RPBE": 3.28}}, "agreement": {"barrier_from_above": "The 3 functionals span 0.37 eV (9% of rev-vdW-DF2's value), and agree on the sign.", "binding_energy": "The 3 functionals span 0.76 eV (11% of rev-vdW-DF2's value), and agree on the sign.", "top_over_the_free_atom": "The 3 functionals span 0.53 eV (18% of rev-vdW-DF2's value), and agree on the sign."}, "rates": {"about": "log₁₀ of the passages a second of an atom at the upper landing, by Arrhenius's law with an assumed, and not calculated, attempt frequency of 10¹³ per second. It leaves out getting away on the far side, and the atom's leaving by easier ways.", "at_100_C": {"rev-vdW-DF2": -41.3, "r²SCAN+rVV10": -43.2, "RPBE": -38.2, "spread_in_decades": 5.0}, "at_400_C": {"rev-vdW-DF2": -17.1, "r²SCAN+rVV10": -18.1, "RPBE": -15.4, "spread_in_decades": 2.8}}, "landing_from_above": {"height_A": 2.42, "nearest_neighbours_A": {"O": [1.95], "S": [2.38, 2.38], "Ta": [3.02, 3.03, 3.4]}, "guest_hirshfeld_moment_muB": 0.0, "guest_bader_charge_e": 1.65, "largest_move_of_a_sheet_atom_A": 0.13, "cell_moment_muB": {"rev-vdW-DF2": 0.0, "r²SCAN+rVV10": 0.91, "RPBE": 0.0}, "work_function_of_the_upper_face_eV": 5.09}, "landing_from_below": {"height_A": -2.62, "nearest_neighbours_A": {"S": [2.33, 2.33, 2.34], "Ta": [3.23, 3.25, 3.25]}, "guest_hirshfeld_moment_muB": 0.0, "guest_bader_charge_e": 1.58, "largest_move_of_a_sheet_atom_A": 0.22, "cell_moment_muB": {"rev-vdW-DF2": 0.0, "r²SCAN+rVV10": 0.84, "RPBE": 0.0}, "work_function_of_the_upper_face_eV": 6.05}, "top_of_the_path": {"height_A": -0.34, "nearest_neighbours_A": {"O": [2.05], "S": [2.44, 2.54, 2.56, 2.57, 2.83], "Ta": [2.79, 2.98, 3.06, 3.36]}, "guest_hirshfeld_moment_muB": 0.0, "guest_bader_charge_e": 1.63, "sheet_bonds_opened": ["S–Ta from 2.51 to 3.73 Å", "O–Ta from 2.07 to 4.48 Å", "S–Ta from 2.51 to 4.79 Å", "S–Ta from 2.50 to 4.15 Å"], "sheet_bonds_made": ["S–Ta from 4.21 to 2.63 Å"], "largest_move_of_a_sheet_atom_A": 2.45, "cell_moment_muB": {"rev-vdW-DF2": 0.0, "r²SCAN+rVV10": 0.04, "RPBE": 0.0}, "work_function_of_the_upper_face_eV": 5.74, "energy_of_bending_the_sheet_alone_eV": 5.38}, "path": {"about": "From above to below, in rev-vdW-DF2, without the finer mesh. Energies count from the landing from above, and the images' include the smearing's entropy.", "steps": [{"minimum_eV": 0.0, "height_A": 2.42, "nearest_neighbours_A": {"O": [1.95], "S": [2.38, 2.38], "Ta": [3.02, 3.03, 3.4]}}, {"hop": "climbed", "top_eV": 4.08, "images_height_A": [2.42, 2.09, 1.12, -0.34, -1.95, -2.03, -2.46, -2.93, -2.63], "images_eV": [0.0, 1.63, 2.85, 4.07, 3.77, 2.07, 1.72, 1.28, 0.49], "images_cell_moment_muB": [0, 0, 0, 0, 0, 0, 0, 0, 0]}, {"minimum_eV": 0.5, "height_A": -2.62, "nearest_neighbours_A": {"S": [2.33, 2.33, 2.34], "Ta": [3.23, 3.25, 3.25]}}], "crosses_this_far_from_the_axis_A": 1.3, "higher_paths_tops_eV": [4.22, 4.44]}, "structures": {"about": "Cartesian positions in Å, from rev-vdW-DF2, of the guest and of 24 of the sheet's atoms about its way.", "cell": [[13.302, 0.0, 0.0], [-6.651, 11.52, 0.0], [0.0, 0.0, 17.0]], "empty": ["Ta -1.56 0.92 -0.04", "O 0.02 -0.03 0.97", "S 0.00 0.00 -1.77", "S -1.64 2.83 1.54", "S -1.69 2.88 -1.56", "Ta 1.69 -4.79 0.03", "Ta -0.03 -1.82 -0.04", "S 1.62 -2.82 1.55", "S 1.64 -2.88 -1.55", "Ta 1.55 0.95 -0.03", "S 3.25 0.01 1.54", "S 3.32 0.02 -1.54", "Ta 0.03 3.80 -0.02", "S 1.65 2.83 1.56", "S 1.69 2.87 -1.58", "Ta 3.33 -1.94 -0.01", "S 4.98 -2.88 1.57", "Ta 5.00 0.95 0.03", "Ta 3.31 3.86 0.02", "S -3.26 0.00 1.53", "S -3.33 0.02 -1.54", "Ta -3.29 -1.94 -0.02", "S -1.62 -2.84 1.56", "S -1.64 -2.90 -1.58"], "landing_from_above": ["Sc 0.01 1.39 2.38", "Ta -1.64 0.93 -0.11", "O -0.01 -0.03 1.05", "S -0.01 0.01 -1.73", "S -1.71 2.85 1.61", "S -1.67 2.89 -1.57", "Ta 1.64 -4.79 0.01", "Ta 0.01 -1.84 -0.07", "S 1.62 -2.83 1.54", "S 1.65 -2.89 -1.59", "Ta 1.63 0.90 -0.12", "S 3.23 0.00 1.56", "S 3.35 0.01 -1.60", "Ta -0.02 3.84 0.01", "S 1.71 2.85 1.57", "S 1.67 2.90 -1.53", "Ta 3.28 -1.90 -0.03", "S 4.96 -2.87 1.53", "Ta 4.96 0.97 0.03", "Ta 3.38 3.87 0.00", "S -3.22 -0.01 1.57", "S -3.34 0.00 -1.60", "Ta -3.32 -1.91 -0.01", "S -1.62 -2.83 1.53", "S -1.66 -2.89 -1.56"], "landing_from_below": ["Sc 1.74 -1.01 -2.72", "Ta -1.59 0.91 -0.02", "O 0.03 -0.01 0.88", "S -0.16 0.09 -1.88", "S -1.63 2.82 1.56", "S -1.72 2.89 -1.52", "Ta 1.68 -4.87 0.07", "Ta -0.03 -1.82 -0.11", "S 1.61 -2.80 1.47", "S 1.65 -3.05 -1.59", "Ta 1.57 0.93 -0.12", "S 3.23 0.00 1.48", "S 3.47 0.10 -1.61", "Ta 0.02 3.81 -0.02", "S 1.63 2.78 1.53", "S 1.69 2.90 -1.60", "Ta 3.34 -1.92 -0.06", "S 4.96 -2.87 1.54", "Ta 5.05 0.96 0.07", "Ta 3.30 3.85 0.03", "S -3.26 0.00 1.57", "S -3.36 0.04 -1.53", "Ta -3.28 -1.91 -0.02", "S -1.60 -2.81 1.53", "S -1.66 -2.91 -1.60"], "top_of_the_path": ["Sc 1.31 -0.19 -0.62", "Ta -1.77 0.97 0.06", "O -0.36 -0.35 0.55", "S 0.61 0.67 -2.80", "S -1.54 2.86 1.49", "S -1.77 2.83 -1.61", "Ta 1.59 -4.84 0.31", "Ta -0.15 -2.33 0.85", "S 1.77 -3.02 2.07", "S 1.53 -2.72 -1.06", "Ta 2.50 1.86 -2.11", "S 3.18 -0.07 1.50", "S 3.64 -0.26 -1.63", "Ta -0.02 3.96 -0.31", "S 1.67 2.22 0.16", "S 1.69 3.96 -2.42", "Ta 3.50 -2.10 0.33", "S 5.09 -3.02 1.84", "Ta 5.03 0.88 0.06", "Ta 3.33 4.05 -0.26", "S -3.30 0.06 1.72", "S -3.32 -0.07 -1.42", "Ta -3.44 -1.94 0.28", "S -1.96 -3.04 2.11", "S -1.58 -2.76 -1.10"]}, "run_times": ["relaxation with rev-vdW-DF2 in our DFT code (3 atoms): 9 s on 8 vCPUs (AMD EPYC).", "starting structures, relaxed by the learned potential PET-MAD-S 1.6 (48 atoms): 43 s on 4 vCPUs (AMD EPYC).", "rev-vdW-DF2 relaxations in our DFT code, with searches for lower electronic states, 15 runs (48 to 49 atoms): 144 to 1,399 s each on 16 vCPUs (AMD EPYC, Intel Xeon).", "a search for resting places and paths, by the learned potential PET-MAD-S 1.6 (49 atoms): 1,047 s on 8 vCPUs (AMD EPYC).", "rev-vdW-DF2 climbing elastic band in our DFT code, with a search for lower electronic states at its top, 4 runs (49 atoms): 679 to 1,733 s each on 16 vCPUs (AMD EPYC, AMD EPYC 9755, Intel Xeon).", "single points in our DFT code, with searches for lower electronic states, by rev-vdW-DF2, r²SCAN+rVV10, RPBE, 5 runs (1 to 49 atoms): 189 to 4,254 s each on 16 vCPUs (AMD EPYC, Intel Xeon).", "single points in our DFT code, with searches for lower electronic states, by rev-vdW-DF2 (48 atoms): 119 s on 16 vCPUs (AMD EPYC).", "rev-vdW-DF2 relaxation of the solid metal in our DFT code (2 atoms): 82 s on 8 vCPUs (Intel Xeon)."]}